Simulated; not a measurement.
{"formula": "MnFe(PO4)2", "space_group": "Pmn2_1", "property": "infrared spectrum", "method": {"name": "r²SCAN+U (U = 1.7 eV on Mn and 2.5 eV on Fe), from the harmonic vibrations at Γ and the Born charges, with those charges from Berry phases, and with the electronic permittivity in HSE06", "program": "dft", "known_error": "In our tests of r²SCAN on 200 measured infrared and Raman lines of 41 crystals, half of the frequencies were within 1.6% and nine in ten within 7%, soft ones worst, but no intensity was compared with a measurement; none of those tests was on a magnet."}, "notes": ["In our tests HSE06's electronic permittivity was 5% below the measured one in MnO, and 7 to 25% below PBEsol+U's in four oxides.", "By symmetry, the optical modes are 14A2, seen in Raman spectra alone; and 21A1 + 13B1 + 21B2, seen in both Raman and infrared spectra.", "Only a few kinds of bond are examined in naming a mode's motion, so it may also stretch others.", "The lines are at their harmonic, transverse frequencies. Stability away from Γ wasn't calculated. Intensities are areas, averaged over directions and for a mole of the formula as it's written. A relative one has the largest as 100, and is null where symmetry forbids the line. Brackets give the direction of the field that is absorbed. Only the main shares of the kinetic energy are given.", "The remaining notes are on the crystal's structure and ground state.", "In our tests on oxides, the gap in r²SCAN with a U missed measured ones by 0.5 eV on average, and was about as often too wide as too narrow.", "r²SCAN+U can choose the wrong magnetic order, or give one to a crystal that really has none."], "caution": "Some of these results are doubtful; see the notes after them.", "values": {"infrared_active_lines": 55, "strongest_line_cm-1": 1029, "its_intensity_km_per_mol": 1433, "total_intensity_km_per_mol": 12051, "highest_polar_longitudinal_frequency_cm-1": 1226, "lines": [{"frequency_cm-1": 41, "symmetry": "A2", "relative_intensity": null, "raman_active": true, "kinetic_energy": "O 69%, P 17%"}, {"frequency_cm-1": 73, "symmetry": "A1 (∥ c)", "relative_intensity": 0, "raman_active": true, "kinetic_energy": "O 44%, Fe 19%, P 19%"}, {"frequency_cm-1": 104, "symmetry": "B1 (∥ a)", "relative_intensity": 0, "raman_active": true, "kinetic_energy": "O 39%, Fe 32%, Mn 20%"}, {"frequency_cm-1": 142, "symmetry": "B1 (∥ a)", "relative_intensity": 6, "raman_active": true, "kinetic_energy": "O 81%", "motion": "turns PO₄ groups"}, {"frequency_cm-1": 146, "symmetry": "B2 (∥ b)", "relative_intensity": 0, "raman_active": true, "kinetic_energy": "O 34%, Mn 33%, P 22%"}, {"frequency_cm-1": 151, "symmetry": "A2", "relative_intensity": null, "raman_active": true, "kinetic_energy": "O 65%, Fe 17%"}, {"frequency_cm-1": 159, "symmetry": "A1 (∥ c)", "relative_intensity": 2, "raman_active": true, "kinetic_energy": "Mn 57%, O 25%"}, {"frequency_cm-1": 173, "symmetry": "B2 (∥ b)", "relative_intensity": 0, "raman_active": true, "kinetic_energy": "O 47%, P 30%, Fe 16%", "motion": "shifts PO₄ groups"}, {"frequency_cm-1": 173, "symmetry": "A2", "relative_intensity": null, "raman_active": true, "kinetic_energy": "O 48%, Fe 32%"}, {"frequency_cm-1": 178, "symmetry": "A1 (∥ c)", "relative_intensity": 5, "raman_active": true, "kinetic_energy": "Fe 52%, O 37%"}, {"frequency_cm-1": 192, "symmetry": "A2", "relative_intensity": null, "raman_active": true, "kinetic_energy": "O 87%", "motion": "turns PO₄ groups"}, {"frequency_cm-1": 200, "symmetry": "B2 (∥ b)", "relative_intensity": 0, "raman_active": true, "kinetic_energy": "O 48%, Mn 23%, Fe 18%"}, {"frequency_cm-1": 201, "symmetry": "B1 (∥ a)", "relative_intensity": 22, "raman_active": true, "kinetic_energy": "O 48%, Fe 32%, P 16%", "motion": "shifts PO₄ groups"}, {"frequency_cm-1": 223, "symmetry": "B2 (∥ b)", "relative_intensity": 1, "raman_active": true, "kinetic_energy": "Mn 43%, O 42%"}, {"frequency_cm-1": 226, "symmetry": "A1 (∥ c)", "relative_intensity": 11, "raman_active": true, "kinetic_energy": "O 53%, Mn 29%"}, {"frequency_cm-1": 234, "symmetry": "B2 (∥ b)", "relative_intensity": 2, "raman_active": true, "kinetic_energy": "O 53%, Fe 41%"}, {"frequency_cm-1": 235, "symmetry": "A2", "relative_intensity": null, "raman_active": true, "kinetic_energy": "O 79%, P 16%", "motion": "shifts PO₄ groups"}, {"frequency_cm-1": 239, "symmetry": "A1 (∥ c)", "relative_intensity": 4, "raman_active": true, "kinetic_energy": "O 42%, Fe 39%"}, {"frequency_cm-1": 243, "symmetry": "A2", "relative_intensity": null, "raman_active": true, "kinetic_energy": "O 75%, Fe 23%"}, {"frequency_cm-1": 246, "symmetry": "B1 (∥ a)", "relative_intensity": 1, "raman_active": true, "kinetic_energy": "O 95%", "motion": "turns PO₄ groups"}, {"frequency_cm-1": 260, "symmetry": "B1 (∥ a)", "relative_intensity": 12, "raman_active": true, "kinetic_energy": "O 63%, Mn 34%"}, {"frequency_cm-1": 298, "symmetry": "A1 (∥ c)", "relative_intensity": 0, "raman_active": true, "kinetic_energy": "O 64%, P 30%", "motion": "shifts PO₄ groups"}, {"frequency_cm-1": 299, "symmetry": "A2", "relative_intensity": null, "raman_active": true, "kinetic_energy": "O 82%, Fe 16%", "motion": "turns PO₄ groups"}, {"frequency_cm-1": 299, "symmetry": "B1 (∥ a)", "relative_intensity": 7, "raman_active": true, "kinetic_energy": "O 95%", "motion": "turns PO₄ groups"}, {"frequency_cm-1": 313, "symmetry": "A2", "relative_intensity": null, "raman_active": true, "kinetic_energy": "Mn 54%, O 45%", "motion": "stretches Mn–O"}, {"frequency_cm-1": 314, "symmetry": "B2 (∥ b)", "relative_intensity": 1, "raman_active": true, "kinetic_energy": "O 82%", "motion": "turns PO₄ groups"}, {"frequency_cm-1": 317, "symmetry": "A1 (∥ c)", "relative_intensity": 0, "raman_active": true, "kinetic_energy": "O 57%, Fe 17%"}, {"frequency_cm-1": 317, "symmetry": "B1 (∥ a)", "relative_intensity": 10, "raman_active": true, "kinetic_energy": "O 90%"}, {"frequency_cm-1": 338, "symmetry": "A1 (∥ c)", "relative_intensity": 0, "raman_active": true, "kinetic_energy": "O 84%"}, {"frequency_cm-1": 344, "symmetry": "B2 (∥ b)", "relative_intensity": 0, "raman_active": true, "kinetic_energy": "O 61%, P 16%"}, {"frequency_cm-1": 365, "symmetry": "B2 (∥ b)", "relative_intensity": 55, "raman_active": true, "kinetic_energy": "Fe 42%, O 41%"}, {"frequency_cm-1": 379, "symmetry": "A2", "relative_intensity": null, "raman_active": true, "kinetic_energy": "O 96%", "motion": "bends PO₄ groups"}, {"frequency_cm-1": 381, "symmetry": "B1 (∥ a)", "relative_intensity": 1, "raman_active": true, "kinetic_energy": "O 96%", "motion": "bends PO₄ groups"}, {"frequency_cm-1": 394, "symmetry": "B2 (∥ b)", "relative_intensity": 5, "raman_active": true, "kinetic_energy": "O 53%, Mn 28%"}, {"frequency_cm-1": 404, "symmetry": "A2", "relative_intensity": null, "raman_active": true, "kinetic_energy": "O 97%", "motion": "bends PO₄ groups"}, {"frequency_cm-1": 404, "symmetry": "A1 (∥ c)", "relative_intensity": 16, "raman_active": true, "kinetic_energy": "O 52%, Fe 23%, Mn 22%"}, {"frequency_cm-1": 433, "symmetry": "B1 (∥ a)", "relative_intensity": 20, "raman_active": true, "kinetic_energy": "O 85%", "motion": "stretches Mn–O"}, {"frequency_cm-1": 499, "symmetry": "A1 (∥ c)", "relative_intensity": 2, "raman_active": true, "kinetic_energy": "O 91%", "motion": "bends PO₄ groups"}, {"frequency_cm-1": 500, "symmetry": "A2", "relative_intensity": null, "raman_active": true, "kinetic_energy": "O 66%, P 27%", "motion": "bends PO₄ groups"}, {"frequency_cm-1": 502, "symmetry": "B2 (∥ b)", "relative_intensity": 0, "raman_active": true, "kinetic_energy": "O 94%", "motion": "bends PO₄ groups"}, {"frequency_cm-1": 506, "symmetry": "B1 (∥ a)", "relative_intensity": 24, "raman_active": true, "kinetic_energy": "O 69%, P 31%", "motion": "bends PO₄ groups"}, {"frequency_cm-1": 522, "symmetry": "A1 (∥ c)", "relative_intensity": 14, "raman_active": true, "kinetic_energy": "O 95%", "motion": "bends PO₄ groups"}, {"frequency_cm-1": 528, "symmetry": "B2 (∥ b)", "relative_intensity": 15, "raman_active": true, "kinetic_energy": "O 91%", "motion": "bends PO₄ groups"}, {"frequency_cm-1": 547, "symmetry": "A2", "relative_intensity": null, "raman_active": true, "kinetic_energy": "O 75%, P 20%", "motion": "bends PO₄ groups"}, {"frequency_cm-1": 551, "symmetry": "B1 (∥ a)", "relative_intensity": 0, "raman_active": true, "kinetic_energy": "O 76%, P 24%", "motion": "bends PO₄ groups"}, {"frequency_cm-1": 576, "symmetry": "A1 (∥ c)", "relative_intensity": 7, "raman_active": true, "kinetic_energy": "O 67%, P 27%", "motion": "bends PO₄ groups"}, {"frequency_cm-1": 588, "symmetry": "A1 (∥ c)", "relative_intensity": 2, "raman_active": true, "kinetic_energy": "O 67%, P 24%", "motion": "bends PO₄ groups"}, {"frequency_cm-1": 592, "symmetry": "B2 (∥ b)", "relative_intensity": 0, "raman_active": true, "kinetic_energy": "O 65%, P 26%", "motion": "bends PO₄ groups"}, {"frequency_cm-1": 598, "symmetry": "B2 (∥ b)", "relative_intensity": 0, "raman_active": true, "kinetic_energy": "O 71%, P 21%", "motion": "bends PO₄ groups"}, {"frequency_cm-1": 639, "symmetry": "A1 (∥ c)", "relative_intensity": 20, "raman_active": true, "kinetic_energy": "O 70%, P 27%", "motion": "bends PO₄ groups"}, {"frequency_cm-1": 649, "symmetry": "A1 (∥ c)", "relative_intensity": 0, "raman_active": true, "kinetic_energy": "O 69%, P 26%", "motion": "bends PO₄ groups"}, {"frequency_cm-1": 668, "symmetry": "B2 (∥ b)", "relative_intensity": 21, "raman_active": true, "kinetic_energy": "O 66%, P 25%", "motion": "bends PO₄ groups"}, {"frequency_cm-1": 680, "symmetry": "B2 (∥ b)", "relative_intensity": 0, "raman_active": true, "kinetic_energy": "O 67%, P 23%", "motion": "bends PO₄ groups"}, {"frequency_cm-1": 906, "symmetry": "B1 (∥ a)", "relative_intensity": 90, "raman_active": true, "kinetic_energy": "O 62%, P 38%", "motion": "stretches P–O antisymmetrically"}, {"frequency_cm-1": 922, "symmetry": "A2", "relative_intensity": null, "raman_active": true, "kinetic_energy": "O 59%, P 40%", "motion": "stretches P–O antisymmetrically"}, {"frequency_cm-1": 927, "symmetry": "B1 (∥ a)", "relative_intensity": 75, "raman_active": true, "kinetic_energy": "O 59%, P 41%", "motion": "stretches P–O antisymmetrically"}, {"frequency_cm-1": 949, "symmetry": "B2 (∥ b)", "relative_intensity": 14, "raman_active": true, "kinetic_energy": "O 91%", "motion": "stretches P–O"}, {"frequency_cm-1": 949, "symmetry": "A1 (∥ c)", "relative_intensity": 3, "raman_active": true, "kinetic_energy": "O 88%", "motion": "stretches P–O"}, {"frequency_cm-1": 977, "symmetry": "A2", "relative_intensity": null, "raman_active": true, "kinetic_energy": "O 58%, P 42%", "motion": "stretches P–O antisymmetrically"}, {"frequency_cm-1": 994, "symmetry": "A1 (∥ c)", "relative_intensity": 1, "raman_active": true, "kinetic_energy": "O 94%", "motion": "stretches P–O"}, {"frequency_cm-1": 995, "symmetry": "B2 (∥ b)", "relative_intensity": 14, "raman_active": true, "kinetic_energy": "O 92%", "motion": "stretches P–O"}, {"frequency_cm-1": 1016, "symmetry": "A1 (∥ c)", "relative_intensity": 57, "raman_active": true, "kinetic_energy": "O 64%, P 36%", "motion": "stretches P–O antisymmetrically"}, {"frequency_cm-1": 1029, "symmetry": "B2 (∥ b)", "relative_intensity": 100, "raman_active": true, "kinetic_energy": "O 63%, P 36%", "motion": "stretches P–O antisymmetrically"}, {"frequency_cm-1": 1053, "symmetry": "A1 (∥ c)", "relative_intensity": 0, "raman_active": true, "kinetic_energy": "O 68%, P 32%", "motion": "stretches P–O antisymmetrically"}, {"frequency_cm-1": 1065, "symmetry": "B2 (∥ b)", "relative_intensity": 60, "raman_active": true, "kinetic_energy": "O 67%, P 33%", "motion": "stretches P–O antisymmetrically"}, {"frequency_cm-1": 1075, "symmetry": "A1 (∥ c)", "relative_intensity": 74, "raman_active": true, "kinetic_energy": "O 67%, P 33%", "motion": "stretches P–O antisymmetrically"}, {"frequency_cm-1": 1091, "symmetry": "B2 (∥ b)", "relative_intensity": 61, "raman_active": true, "kinetic_energy": "O 66%, P 34%", "motion": "stretches P–O antisymmetrically"}, {"frequency_cm-1": 1112, "symmetry": "B2 (∥ b)", "relative_intensity": 2, "raman_active": true, "kinetic_energy": "O 64%, P 35%", "motion": "stretches P–O antisymmetrically"}, {"frequency_cm-1": 1204, "symmetry": "A1 (∥ c)", "relative_intensity": 0, "raman_active": true, "kinetic_energy": "O 61%, P 39%", "motion": "stretches P–O antisymmetrically"}]}, "structure": {"cell": {"a": 5.898, "b": 9.765, "c": 4.81}, "sites": [["Mn", "2a", 0, 0.0354, 0], ["Fe", "2a", 0, 0.5249, 0.377], ["P", "2a", 0, 0.3446, 0.8255], ["P", "2a", 0, 0.8487, 0.5205], ["O", "2a", 0, 0.1914, 0.7655], ["O", "2a", 0, 0.3688, 0.136], ["O", "2a", 0, 0.6951, 0.5708], ["O", "2a", 0, 0.8735, 0.2061], ["O", "4b", 0.2021, 0.4189, 0.6777], ["O", "4b", 0.2035, 0.9185, 0.6665]], "relaxed_in": "r²SCAN+U (U = 1.7 eV on Mn and 2.5 eV on Fe)", "starting_structure": "a calculated one from the Alexandria database"}, "ground_state": {"method": "r²SCAN+U", "program": "dft", "energy_above_hull_meV_per_atom": 11, "magnetic_order": "antiferromagnetic"}, "notes_on_the_results": {"notes": ["The second strongest line, at 906 cm⁻¹, is 90% as strong as the strongest, so a small error could make them change places.", "The Born charges, as means over directions and each element's atoms, are 3.53 for Mn, 3.80 for Fe, 4.16 for P and −1.96 for O. A line's dipole needn't follow from the mean Born charges, since their principal values run from 3.40 to 4.90 for P and from −3.99 to −0.92 for O."]}, "run_times": {"this_property": ["r²SCAN+U finite-difference Γ-point phonons with their ground state (24 atoms, 48 k-points, spin-polarised): 11 min on 16 vCPUs (AMD EPYC).", "r²SCAN+U single point with Berry-phase polarisation, 45 runs (24 atoms, 90 k-points, spin-polarised): 18 to 39 s each on 16 vCPUs, summing to 20 min.", "HSE06 single point (24 atoms, 18 k-points, spin-polarised): 3.1 min on 16 vCPUs (AMD EPYC).", "HSE06 DFPT permittivity and Born charges with their ground state (24 atoms, 18 k-points, further k-points of its own for the field's response, spin-polarised): 7.9 min on 32 vCPUs (AMD EPYC).", "Together these used 14 vCPU-hours."]}}